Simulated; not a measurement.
{"formula": "BaMnO3", "space_group": "P6_3/mmc", "property": "the optical frequencies, with the atoms that move in each", "method": {"name": "lattice dynamics at Γ, starting from the crystal as relaxed in PBEsol", "program": "our DFT code", "run_in": "PBEsol", "as_run": ["Our DFT code calculated the vibrations at Γ by perturbation theory in PBEsol, for the relaxed crystal, in its magnetic order and averaged over that order's domains."], "in_general": "The harmonic frequencies at the zone centre of the primitive cell are calculated in the ground state's own method and magnetic order, for a metal or an insulator. They leave out the longitudinal shift, anharmonicity and the rest of the zone, so they can't show that a crystal is stable. Against 15 or more crystals' measurements, r²SCAN's and HSE06's highest frequency was typically 2 or 3% off, more if soft. Our DFT code gives the force constants, or VASP the forces on displaced atoms, from which our own scripts take them. The scripts impose the crystal's symmetry and the acoustic sum rule, and find the modes."}, "notes": ["Our DFT code calculated the vibrations at Γ by perturbation theory in PBEsol, for the relaxed crystal, in its magnetic order and averaged over that order's domains."], "structure": {"cell": {"a": 5.645, "c": 4.737}, "sites": [["Ba", "2c", "1/3", "2/3", 0.25], ["Mn", "2a", 0, 0, 0], ["O", "6h", 0.8497, 0.6994, 0.25]], "relaxed_in": "PBEsol", "starting_structure": "a calculated one from the Materials Project"}, "values": {"lowest_optical_vibration_at_Γ_in_cm⁻¹": 30, "highest_vibration_at_Γ_without_the_longitudinal_shift_in_cm⁻¹": 666}, "notes_on_the_results": {"notes": ["Optical vibrations at Γ in cm⁻¹, each with the element that has the largest share of its kinetic energy: 30 (43% Ba), 70 (100% Ba), 113 (×2, 100% Ba), 134 (×2, 43% Ba), 141 (100% O), 243 (×2, 97% Mn), 254 (100% O), 321 (74% Mn), 333 (×2, 100% O), 378 (×2, 90% O), 382 (52% O), 399 (×2, 97% O), 418 (×2, 100% O), 530 (×2, 100% O), 547 (100% O), 605 (×2, 61% O), 639 (74% O), 666 (100% O). In a polar crystal these are the transverse frequencies.", "Each element's frequency in cm⁻¹, if one of its atoms moved in every primitive cell, all in step, with the other atoms held, as a root mean square over sites and directions: Ba 89, Mn 342 and O 434. The root mean square of all the frequencies at Γ, with the three acoustic ones as zero, is 372 cm⁻¹."]}, "run_times": {"this_calculation": ["Our DFT code, PBEsol DFPT Γ-point phonons with their ground state (20 atoms, 72 k-points, spin-polarised): 6.9 min on 16 vCPUs (AMD EPYC)."]}}